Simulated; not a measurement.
{"reaction": "SnMe4 + H2S → SnMe3(SH) + CH4", "what": "Exchange of Me in tetramethyltin with H2S, in the gas", "ligands": {"Me": "methyl", "SH": "sulfanyl"}, "about": "Each species is calculated as one uncharged molecule in vacuum, in its lowest form found, whatever its form in a real solid, liquid or vapour. Molecules are chosen to fill series, and some have never been made.", "series": ["Exchange of Me in MMe4 with H2S, in the gas", "Exchange of X in SnX4 with H2S, in the gas", "Exchange of Me in SnMe4 with a co-reactant, in the gas"], "method": {"program": "The DFT code, in Gaussian basis sets, with all electrons and scalar relativity (X2C).", "structures": "Shapes, conformers and spins were searched with the learned potential OrbMol-v2. The lowest few of each spin were then relaxed in PBE0-D3(BJ), which also gave the harmonic vibrations. That used x2c-TZVPPall on C and H, and the energies' basis on other atoms.", "energies": "Single points on those structures, each with a search for lower electronic states, in x2c-TZVPPall (quadruple zeta from K on) with added diffuse functions, and with no counterpoise correction. Open shells are unrestricted, and so is a singlet where that lowers it. Each species has the spin that is lowest in ωB97M-V, which is the main method. ωB97M(2) is a double hybrid.", "CCSD(T)": "On restricted Hartree–Fock orbitals, in x2c-TZVPPall, plus MP2's change on going to x2c-QZVPPall with added diffuse functions. Hf to Hg instead have cc-pwCVTZ-PP and cc-pwCVQZ-PP, with core potentials. The valence is correlated, with any shells just under it, and the rest is frozen. It isn't extrapolated to a complete basis.", "thermal_terms": "An ideal gas at 1 bar, of rigid rotors with PBE0-D3(BJ)'s unscaled harmonic vibrations. The entropy of modes under about 100 cm⁻¹ is damped by Grimme's formula. Only one conformer counts, so entropies and free energies of floppy molecules are rough. All the methods share these terms, and the spin–orbit shift.", "charges_and_bond_orders": "Intrinsic charges and spin populations come from the DFT code's own form of intrinsic atomic orbitals, and bond orders are Wiberg–Mayer indices in similar orbitals.", "spin_orbit_coupling": "Its shift is that of self-consistent two-component PBE0, in a triple-zeta basis with spin–orbit core potentials on heavy atoms. A light degenerate radical has its first-order lowering instead, and a free F, Cl or Br atom has its hydride's shift plus that lowering (an atom's from the DFT code's built-in PBE atom)."}, "check_against_measurements": "This reaction counts as unchecked, as the check had too few cases like it. On 30 measured exchange enthalpies (nearly all the mean, per ligand, of replacing all of a centre's halides, methyls or hydrides with HF or water), ωB97M-V is off by a mean of 5 kJ/mol (11%), and passes the marks that were set beforehand.", "check_of_the_search": "Of 139 random reactions that were searched again, with 2.5 times the effort and other random starts, 0 of 263 species and 2 of 32 saddles came out over 4 kJ/mol lower. The largest fall in a barrier was 41 kJ/mol (13%). The reaction enthalpies moved by a mean of 0.1 kJ/mol (0.04%). That leaves out 1 whose repeat hadn't ended.", "products_less_reactants": {"enthalpy_at_298_K_kJ_per_mol": {"ωB97M-V": -88.0, "PBE0-D3(BJ)": -92.3, "r²SCAN-D4": -95.0, "ωB97M(2)": -89.4, "CCSD(T)": -87.3}, "agreement": "The 5 values agree on its sign. They span 8 kJ/mol, or 9% of ωB97M-V's.", "its_parts_kJ_per_mol": {"ωB97M-V electronic energy": -96.1, "spin–orbit shift": 0.0, "PBE0-D3(BJ) zero-point energy": 7.8, "heating to 298 K": 0.3}, "PBE0-D3(BJ)_entropy_at_298_K_J_per_mol_K": 8, "ωB97M-V_Gibbs_energy_at_1_bar_kJ_per_mol": {"298 K": -90, "500 K": -92, "700 K": -93}, "D3(BJ)_dispersion's_part_of_PBE0's_value_kJ_per_mol": -1.1}, "barrier": {"path": "One step, in the reactant's spin, in which one molecule of the co-reactant binds to the centre, and passes a hydrogen to the leaving ligand's donor atom. No other mechanism was searched, and one may be faster. Any complex of the two reactants isn't calculated here. Where a Lewis acid meets a base such as NH3 or H2O, the barrier from their complex can be higher by 100 kJ/mol or more.", "search": "It's the lowest found in 16 tries with the learned potential OrbMol-v2, refined in PBE0-D3(BJ). Only the potential's own saddle, which lies close by, was followed downhill to both sides.", "check_against_measurements": "This kind of step is unchecked, as the check had no such case. A check on 9 measured activation energies (of β-hydride elimination from alkyls of B, Al and Ga, and of the decay of SiH4, Si2H6 and GeH4) missed its marks, as only 5 gave a saddle in PBE0. With ωB97M-V added for such saddles, 9 of the same cases give one, and ωB97M-V is off by a mean of 10 kJ/mol (6.3%), and most on Si2H6, whose saddle lies under its products. Its changes between like molecules are 83% off, and too few are clear for a verdict.", "from_the_separate_reactants_to_the_saddle_without_tunnelling": {"enthalpy_at_298_K_kJ_per_mol": {"ωB97M-V": 151.3, "PBE0-D3(BJ)": 130.9, "r²SCAN-D4": 123.6, "ωB97M(2)": 157.0, "CCSD(T)": 156.4}, "agreement": "The 5 values agree on its sign. They span 33 kJ/mol, or 22% of ωB97M-V's.", "its_parts_kJ_per_mol": {"ωB97M-V electronic energy": 155.6, "spin–orbit shift": 0.0, "PBE0-D3(BJ) zero-point energy": -0.6, "heating to 298 K": -3.8}, "PBE0-D3(BJ)_entropy_at_298_K_J_per_mol_K": -135, "ωB97M-V_Gibbs_energy_at_1_bar_kJ_per_mol": {"298 K": 191, "500 K": 218, "700 K": 243}, "D3(BJ)_dispersion's_part_of_PBE0's_value_kJ_per_mol": -14.6}, "saddle_in_PBE0-D3(BJ)": {"imaginary_wavenumber_cm⁻¹": 1174, "breaking": [{"bond": "S–H", "length_Å": 1.757, "order": 0.37}, {"bond": "Sn–C", "length_Å": 2.407, "order": 0.37}], "forming": [{"bond": "C–H", "length_Å": 1.355, "order": 0.45}, {"bond": "Sn–S", "length_Å": 2.978, "order": 0.21}], "moving_hydrogen's_intrinsic_charge_e": 0.19, "centre's_intrinsic_charge_e": 1.29, "atoms_Å": "Sn 0.000 0.000 0.000; C -1.910 -0.865 0.376; H -2.061 -0.994 1.448; H -1.977 -1.819 -0.143; H -2.676 -0.199 -0.020; C 0.581 1.086 1.780; H -0.213 1.756 2.108; H 1.488 1.665 1.609; H 0.777 0.365 2.577; C 1.716 -1.090 -0.642; H 2.353 -1.317 0.212; H 1.392 -2.002 -1.139; H 2.273 -0.480 -1.353; C -0.212 2.132 -1.097; H 0.819 2.407 -0.870; H -0.465 2.613 -2.046; H -0.891 2.534 -0.345; S -0.919 -0.367 -2.809; H -0.524 1.020 -1.806; H 0.302 -0.335 -3.365"}}, "rates": {"method": "Transition-state theory for this one path, with no tunnelling or recrossing, for a free precursor molecule in 100 Pa of the co-reactant. It's capped where the step or its reverse would outrun the collisions of hard spheres 5 Å across. Where the two bind by over about 90 kJ/mol, most of the precursor can be held as their complex, and reacts more slowly than this. It's the forward rate alone, in the high-pressure limit, so a small molecule at a reactor's pressure can be far slower, and a surface far faster. The rates aren't checked against measurements, and an error of 10 kJ/mol changes one 8-fold at 300 °C. The methods share their entropies, whose error can be tenfold too, and isn't in the spread.", "200 °C": {"log10_of_the_rate_per_s": {"ωB97M-V": -13.7, "PBE0-D3(BJ)": -11.4, "r²SCAN-D4": -10.6, "ωB97M(2)": -14.3, "CCSD(T)": -14.2}, "spread_across_methods_in_powers_of_ten": 3.7, "in_ωB97M-V": {"set_by": "the saddle", "ΔH_kJ_per_mol": 152, "log10_of_the_prefactor_of_exp(−ΔH/RT)_per_s": 3.2}}, "300 °C": {"log10_of_the_rate_per_s": {"ωB97M-V": -10.6, "PBE0-D3(BJ)": -8.8, "r²SCAN-D4": -8.1, "ωB97M(2)": -11.1, "CCSD(T)": -11.1}, "spread_across_methods_in_powers_of_ten": 3.0, "in_ωB97M-V": {"set_by": "the saddle", "ΔH_kJ_per_mol": 153, "log10_of_the_prefactor_of_exp(−ΔH/RT)_per_s": 3.4}}, "400 °C": {"log10_of_the_rate_per_s": {"ωB97M-V": -8.5, "PBE0-D3(BJ)": -6.9, "r²SCAN-D4": -6.3, "ωB97M(2)": -8.9, "CCSD(T)": -8.9}, "spread_across_methods_in_powers_of_ten": 2.6, "in_ωB97M-V": {"set_by": "the saddle", "ΔH_kJ_per_mol": 155, "log10_of_the_prefactor_of_exp(−ΔH/RT)_per_s": 3.5}}}, "species": [{"species": "SnMe4", "name": "tetramethyltin", "formula": "C4H12Sn", "spin": "singlet", "starts_relaxed": {"by the learned potential": 16, "by DFT, until clearly higher": 1}, "in_PBE0-D3(BJ)": {"bonds_to_the_centre": [{"ligand": "Me", "count": 4, "distances_Å": {"Sn–C": 2.149}, "bond_order": 0.88, "relaxed_force_constant_N_per_m": 212, "ligand's_intrinsic_charge_e": -0.3}], "angles_degrees": {"C–Sn–C": [109, 110]}, "centre's_charge_e": {"intrinsic": 1.19, "Bader": 1.61}, "dipole_moment_D": 0.0, "highest_filled_level_eV": -7.66, "orbital_gap_eV": 7.29, "zero_point_energy_kJ_per_mol": 376.8, "entropy_at_298_K_J_per_mol_K": 402, "strongest_harmonic_infrared_bands_[cm⁻¹,km/mol]": [[533, 98], [778, 240], [1218, 20], [3058, 53], [3151, 69]], "atoms_Å": "Sn 0.000 0.000 0.000; C -1.851 -1.079 0.164; H -1.741 -1.921 0.848; H -2.154 -1.461 -0.811; H -2.638 -0.425 0.541; C 0.585 0.716 1.939; H -0.180 1.378 2.346; H 1.522 1.269 1.873; H 0.722 -0.120 2.626; C 1.523 -1.304 -0.772; H 1.671 -2.153 -0.104; H 1.234 -1.681 -1.754; H 2.468 -0.769 -0.869; C -0.258 1.666 -1.333; H 0.669 2.235 -1.413; H -0.537 1.316 -2.327; H -1.042 2.328 -0.966"}}, {"species": "H2S", "name": "hydrogen sulfide", "formula": "H2S", "smiles": "S", "spin": "singlet"}, {"species": "SnMe3(SH)", "name": "trimethyl(sulfanyl)tin", "formula": "C3H10SSn", "spin": "singlet", "starts_relaxed": {"by the learned potential": 24, "by DFT, until clearly higher": 2}, "in_PBE0-D3(BJ)": {"bonds_to_the_centre": [{"ligand": "Me", "count": 3, "distances_Å": {"Sn–C": 2.139}, "bond_order": 0.89, "relaxed_force_constant_N_per_m": 218, "ligand's_intrinsic_charge_e": -0.27}, {"ligand": "SH", "count": 1, "distances_Å": {"Sn–S": 2.427}, "bond_order": 0.88, "relaxed_force_constant_N_per_m": 176, "ligand's_intrinsic_charge_e": -0.32}], "angles_degrees": {"C–Sn–C": [111, 112], "C–Sn–S": [104, 108]}, "centre's_charge_e": {"intrinsic": 1.15, "Bader": 1.61}, "dipole_moment_D": 2.43, "highest_filled_level_eV": -6.83, "orbital_gap_eV": 6.31, "zero_point_energy_kJ_per_mol": 307.0, "entropy_at_298_K_J_per_mol_K": 429, "strongest_harmonic_infrared_bands_[cm⁻¹,km/mol]": [[133, 21], [341, 32], [540, 54], [788, 171], [3062, 26]], "atoms_Å": "Sn 0.000 0.000 0.000; C -0.335 -2.112 -0.031; H 0.596 -2.639 0.176; H -1.072 -2.385 0.724; H -0.703 -2.414 -1.010; C 0.831 0.668 1.858; H 1.045 1.735 1.806; H 1.758 0.132 2.059; H 0.128 0.488 2.672; C -1.760 1.112 -0.505; H -2.119 0.802 -1.485; H -2.542 0.939 0.236; H -1.530 2.176 -0.533; S 1.646 0.356 -1.748; H 1.703 1.684 -1.554"}}, {"species": "CH4", "name": "methane", "formula": "CH4", "smiles": "C", "spin": "singlet"}], "run_times": ["search over shapes, conformers and spins, with the learned potential OrbMol-v2, 4 runs (3 to 17 atoms): 17 to 110 s each on 4 vCPUs (AMD EPYC).", "PBE0-D3(BJ) relaxations and vibrations, in the DFT code, 2 runs (15 to 17 atoms): 74 to 217 s each on 8 vCPUs (AMD EPYC).", "single points in four functionals, with PBE0's charges and bond orders, in the DFT code, 3 runs (15 to 20 atoms): 72 to 159 s each on 8 vCPUs (AMD EPYC).", "PBE0-D3(BJ) relaxations and vibrations, in the DFT code, 2 runs (3 to 5 atoms): 7 to 8 s each on 4 vCPUs (AMD EPYC).", "single points in four functionals, with PBE0's charges and bond orders, in the DFT code, 2 runs (3 to 5 atoms): 10 to 14 s each on 4 vCPUs (AMD EPYC).", "PBE0 single points without and with spin–orbit coupling, in the DFT code, 4 runs (3 to 17 atoms): 3 to 15 s each on 4 vCPUs (AMD EPYC).", "CCSD(T) in a triple-zeta basis, and MP2 in a quadruple-zeta one, in the DFT code, 3 runs (15 to 20 atoms): 99 to 437 s each on 16 vCPUs (AMD EPYC).", "CCSD(T) in a triple-zeta basis, and MP2 in a quadruple-zeta one, in the DFT code, 2 runs (3 to 5 atoms): 5 to 7 s each on 4 vCPUs (AMD EPYC).", "search for the saddle point, with the learned potential OrbMol-v2 (20 atoms): 354 s on 4 vCPUs (AMD EPYC).", "PBE0-D3(BJ) saddle search and vibrations, in the DFT code (20 atoms): 147 s on 8 vCPUs (AMD EPYC).", "PBE0 single points without and with spin–orbit coupling, in the DFT code (20 atoms): 18 s on 8 vCPUs (AMD EPYC)."]}